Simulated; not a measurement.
{"formula": "Y2Pd9Sb3", "space_group": "C2/c", "property": "plasma frequency and Fermi velocity", "method": {"name": "r²SCAN", "program": "The DFT code and BoltzTraP2 26.3.1", "known_error": "In our tests on 28 metals, its plasma frequencies missed the measured ones by 13% in the median and were mostly too high, most of all in the magnets Fe and FeSn, at 1.7 and 2.6 times the measured."}, "notes": ["BoltzTraP2 interpolated the bands from 2352 irreducible k-points. The sums over the Fermi surface are at 300 K, without spin–orbit coupling. The plasma frequency is Drude's, unscreened. All electrons are taken to have one mean free path λ, which isn't calculated. Correlations that make electrons heavier are left out."], "structure": {"cell": {"a": 13.784, "b": 7.994, "c": 10.311, "beta": 116.19}, "sites": [["Y", "8f", 0.1712, 0.0871, 0.2496], ["Pd", "4e", 0, 0.377, 0.25], ["Pd", "8f", 0.0559, 0.0774, 0.9155], ["Pd", "8f", 0.1009, 0.3238, 0.7465], ["Pd", "8f", 0.1059, 0.4124, 0.0605], ["Pd", "8f", 0.2265, 0.4126, 0.4244], ["Sb", "4c", 0.25, 0.25, 0], ["Sb", "8f", 0.085, 0.2366, 0.4991]], "relaxed_in": "r²SCAN", "starting_structure": "a calculated one from the Alexandria database"}, "values": {"plasma_frequency_eV": 2.87, "rms_fermi_velocity_1e5_m_per_s": 3.82, "resistivity_times_mean_free_path_1e-16_ohm_m2": 25.0, "lowest_plasma_frequency_eV": 2.33, "highest_plasma_frequency_eV": 3.14, "resistivity_times_mean_free_path_along_best_axis_1e-16_ohm_m2": 21.0, "resistivity_times_mean_free_path_along_worst_axis_1e-16_ohm_m2": 38.1}, "ground_state": {"method": "r²SCAN", "program": "dft", "energy_above_hull_meV_per_atom": 15, "magnetic_order": "none"}, "notes_on_the_results": {"notes": ["The plasma frequency is 3.14 eV along a, 3.08 along b and 2.33 normal to the ab plane, with a root mean square of 2.87. On their own k-mesh, these sums have 0.39 states per eV and atom at the Fermi level.", "The resistivity times λ is 21.0 × 10⁻¹⁶ Ω m² along b, 21.6 at 2° from a and 38.1 at 2° from the normal to the ab plane, with a harmonic mean of 25.0."]}, "run_times": {"this_property": ["r²SCAN single point with band energies, 15 runs (28 atoms, 96 k-points): from 44 s (bands at 46 k-points) to 5.4 min (bands at 320 k-points) on 16 vCPUs (Intel Xeon), summing to 55 min.", "BoltzTraP2, band interpolation and Boltzmann transport, 5 runs (28 atoms, 10 bands): from 3 s (46 irreducible k-points) to 37 s (2,352 irreducible k-points) on 4 vCPUs (AMD EPYC), summing to 52 s.", "Together these used 15 vCPU-hours."]}}